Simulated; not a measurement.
{"formula": "SnSe", "space_group": "Cmcm", "property": "electronic permittivity and Born charges", "method": {"name": "HSE06 perturbation theory, with the ions held, on the structure from r²SCAN+rVV10", "program": "dft", "known_error": "In our tests of HSE06 on 19 crystals without moments, the electronic permittivity was typically 2% from the measured one, and at worst 35% too low."}, "notes": ["The indices and the reflectance, at normal incidence, hold well below the gap and above the vibrations, and the polarisability is by Clausius and Mossotti's relation. A single permittivity is a mean over directions, and the single index and the reflectance follow from the mean electronic permittivity. The principal indices are listed lowest first, and the birefringence is their spread.", "Tensors have x along a and y in the plane of a and b, and a Born tensor is that of the atom at its site's listed position, with a row for each direction of the field.", "The values leave out spin–orbit coupling.", "The remaining notes are on the crystal's structure and ground state.", "A real form can lie above another if it is made at high pressure or temperature. DFT can also misrank two forms, as r²SCAN puts rutile above anatase, and hcp Co above bcc."], "caution": "Some of these results are doubtful; see the notes after them.", "structure": {"cell": {"a": 4.249, "b": 11.787, "c": 4.224}, "sites": [["Sn", "4c", 0, 0.1252, 0.25], ["Se", "4c", 0, 0.3547, 0.25]], "relaxed_in": "r²SCAN+rVV10", "starting_structure": "a measured one from the Crystallography Open Database"}, "values": {"electronic_permittivity": 20.3, "refractive_index": 4.51, "principal_refractive_indices": [3.666, 4.757, 4.989], "birefringence": 1.324, "reflectance_below_the_gap": 0.406, "electronic_polarisability_Å3_per_formula_unit": 10.9, "electronic_permittivity_tensor": [[22.6, 0, 0], [0, 13.4, 0], [0, 0, 24.9]], "born_charges_e": [{"site": "Sn", "mean": 4.91, "tensor": [[5.71, 0, 0], [0, 3.14, 0], [0, 0, 5.86]]}, {"site": "Se", "mean": -4.91, "tensor": [[-5.71, 0, 0], [0, -3.14, 0], [0, 0, -5.86]]}]}, "measured": ["Measured on SnSe (Pnma): electronic permittivity 18 (single crystal, along b, 295 K, far-infrared reflectance).", "Measured on SnSe (Pnma): electronic permittivity 16 (single crystal, along c, 295 K, far-infrared reflectance).", "Measured on SnSe (orthorhombic distorted rock salt, Pnma): refractive index 3.9 (300 K).", "Measured on SnSe (Pnma): refractive index 3.8 (at 589 nm)."], "ground_state": {"method": "r²SCAN+rVV10", "program": "dft", "energy_above_hull_meV_per_atom": 20, "magnetic_order": "none"}, "notes_on_the_results": {"notes": ["Light that passes straight through the layers has indices of 4.757 and 4.989, which differ by 0.232.", "Where the gap without exact exchange is narrow or closed, as it is here, HSE06's electronic permittivity can be far off.", "The structure's stability wasn't tested in HSE06. In r²SCAN+rVV10 a vibration at Γ is imaginary, at 66i cm⁻¹.", "The remaining notes are on the crystal's structure and ground state.", "The crystal lies 20 meV per atom above another structure of this formula, one from the Materials Project in space group Pnma.", "In r²SCAN+rVV10, a gap as narrow as this crystal's is often half the real one, or less."]}, "run_times": {"this_property": ["HSE06 single point (4 atoms, 72 k-points): 13 s on 16 vCPUs (AMD EPYC).", "HSE06 DFPT permittivity and Born charges with their ground state (4 atoms, 72 k-points, 2,520-point k-mesh for the field's response in a reduced basis, 18-point k-mesh for the exact exchange in that response): 6.3 min on 32 vCPUs (AMD EPYC).", "Together these used 3.4 vCPU-hours."]}}